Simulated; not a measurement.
{"formula": "Mn3O2(BO3)", "space_group": "P2/m", "property": "band gap and magnetic moments under pressure", "method": {"name": "r²SCAN+U (U = 1.7 eV on Mn), from cells of slightly less and more volume with the shape and atoms relaxed, at 0 K", "program": "dft", "known_error": "In our tests of r²SCAN on nine mostly stiff crystals without moments, the gap's dE/d ln V was on average 1.0 eV from the measured one and its dE/dP 7 meV per GPa, though a soft crystal's error per GPa can be many times that, and those tests say nothing of a magnet's slopes."}, "notes": ["The remaining notes are on the crystal's structure and ground state.", "In our tests on oxides of divalent Mn or Ni, the gap in r²SCAN with a U was mostly too narrow, by up to 1.8 eV.", "r²SCAN+U can choose the wrong magnetic order, or give one to a crystal that really has none."], "caution": "The crystal's structure or ground state is in some doubt; see the notes after the results.", "values": {"gap_slope_with_pressure_meV_per_GPa": 10.6, "gap_slope_with_log_volume_eV": -1.72, "least_direct_gap_slope_with_log_volume_eV": -1.72, "log_moment_slope_with_log_volume": 0.17, "hydrostatic_bulk_modulus_GPa": 163}, "structure": {"cell": {"a": 5.571, "b": 3.028, "c": 11.077, "beta": 96.07}, "sites": [["Mn", "1a", 0, 0, 0], ["Mn", "1c", 0, 0, 0.5], ["Mn", "1d", 0.5, 0, 0], ["Mn", "1h", 0.5, 0.5, 0.5], ["Mn", "2n", 0.2118, 0.5, 0.769], ["B", "2m", 0.2946, 0, 0.259], ["O", "2m", 0.0668, 0, 0.1935], ["O", "2m", 0.3125, 0, 0.3835], ["O", "2m", 0.4991, 0, 0.8006], ["O", "2n", 0.1699, 0.5, 0.5842], ["O", "2n", 0.2589, 0.5, 0.9744]], "relaxed_in": "r²SCAN+U (U = 1.7 eV on Mn)", "starting_structure": "a guess, made by putting other elements into another crystal's structure, and relaxing or resizing it with learned potentials"}, "ground_state": {"method": "r²SCAN+U", "program": "dft", "energy_above_hull_meV_per_atom": 1, "band_gap_eV": 0.13, "magnetic_order": "antiferromagnetic"}, "notes_on_the_results": {"notes": ["With 1% less and more volume (steps of 0.01 in ln V), and the shape and atoms relaxed, in the same magnetic order, the pressure changes by +1.66 and −1.59 GPa, which is a bulk modulus of 163 GPa. Each 1% of volume changes a by 0.28%, b by 0.44% and c by 0.29%, and the angles too.", "The r²SCAN+U gap changes by +16 meV when squeezed and by −18 meV when stretched, so dE/d ln V is −1.72 eV and dE/dP is 10.6 meV per GPa.", "The gap stays direct, so the least direct gap has nearly the same slope.", "The integral of the spin density's size, which is 1.53 μB per atom, changes by −0.17% when squeezed and by +0.17% when stretched, so d ln m/d ln V is 0.17.", "The remaining notes are on the crystal's structure and ground state.", "In its magnetic order, a distortion shifts atoms by up to 0.06 Å, which is averaged out in the structure that is given."]}, "run_times": {"this_property": ["r²SCAN+U relaxation in a fixed cell, 7 runs (36 atoms, 108 k-points, spin-polarised): from 95 s (1 step) to 3.0 min (6 steps) on 16 vCPUs (Intel Xeon), summing to 16 min.", "r²SCAN+U single point with band energies, 3 runs (36 atoms, 108 k-points, bands at 138 k-points, spin-polarised): 2.1 to 3.7 min each on 16 vCPUs (Intel Xeon), summing to 8.6 min.", "Together these used 6.7 vCPU-hours."]}}